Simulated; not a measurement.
{"formula": "Ag2SiS3", "space_group": "P2_1/c", "property": "a calculation that gave no result", "of": {"calculation": "a search for hops corrected by DFT", "settings": {"ion": "Ag", "by": "interstitial", "directions": 1}}, "method": {"name": "a search for hops corrected by DFT, for the crystal as relaxed in r²SCAN", "program": "UPET 0.3.1, and the DFT code"}, "notes": ["The remaining notes are on the crystal's structure and ground state.", "r²SCAN puts Cu's and Ag's filled d levels too high, so such a compound's gap is typically 0.6 to 1.1 eV too narrow, and can close."], "caution": "The crystal's structure or ground state is in some doubt; see the notes after the results.", "structure": {"cell": {"a": 6.64, "b": 6.655, "c": 13.234, "beta": 118.14}, "sites": [["Ag", "4e", 0.0109, 0.1094, 0.3932], ["Ag", "4e", 0.2572, 0.5299, 0.7519], ["Si", "4e", 0.3441, 0.6547, 0.4992], ["S", "4e", 0.0582, 0.7493, 0.3481], ["S", "4e", 0.3483, 0.1704, 0.0204], ["S", "4e", 0.3896, 0.7024, 0.1494]], "relaxed_in": "r²SCAN", "starting_structure": "a calculated one from the Materials Project"}, "ground_state": {"method": "r²SCAN", "program": "dft", "energy_above_hull_meV_per_atom": 3, "magnetic_order": "none"}, "notes_on_the_results": {"notes": ["No barrier is given for interstitial Ag, since one candidate hop's saddle wasn't reached or wasn't sought, and the learned potential's rough energy halfway along it leaves open that this hop gives a lower path. The search ran in the learned potential PET-MAD, in a supercell of 48 atoms that repeats every 9.4 Å, with the crystal's lattice held. The interstitial is made by adding Ag⁺, against a uniform background charge. As the potential relaxes it in this supercell, without DFT, the interstitial can rest in several forms. Form A is at (0.31, 0.33, 0.15), with 4 S at 2.53 to 2.65 Å and 4 Ag at 2.88 to 3.07 Å. Form B, which is 0.42 eV higher, is at (0.27, 0.48, 0.27), with 4 S at 2.65 to 2.68 Å, 1 more S at 3.13 Å and 2 Si at 3.15 Å. Energies are counted from the interstitial's lowest form, and the potential's values, in the same supercell, are in brackets. Those values, all of the potential's other figures below and the lengths of the hops come from structures that the potential relaxed and DFT didn't. The interstitial's hop calculated in r²SCAN is one from form A to form A, in which 2 atoms move together, by 2.85 and 2.70 Å, with its saddle at 0.27 eV (0.34). The potential's own energies, on structures that it relaxed and DFT didn't, give 0.34 eV in this supercell. Taken as they stand, DFT's give a path along b at 0.27 eV. That figure fails a check, so it may be far off, and doesn't count as a value. The potential's own figures are also in doubt, since the top of a hop that may decide the barrier changes from 0.52 to 0.06 eV between supercells of 48 and 288 atoms. So large a fall of the potential's barrier probably isn't an effect of the cell's size. In 16 of 18 such falls that we tested, the saddle had slid off as it was relaxed again in the larger cell. Within one search, any second potential only recalculates the energies, with no atom moved, and its figures aren't given here.", "The remaining notes are on the crystal's structure and ground state.", "Learned potentials relaxed some other structures of this formula and put them higher, and DFT didn't calculate them, so one may still be lower."]}, "run_times": {"this_calculation": ["The learned potential PET-MAD, relaxations and nudged elastic bands for an interstitial's hops, then single points of the smaller cell in PET-OMat (49 atoms, at least 31 paths, minima and saddles relaxed again with 289 atoms): 71 min on 16 vCPUs (AMD EPYC).", "The learned potential PET-MAD, finite-difference Hessian to precondition DFT's steps, 2 runs (49 atoms): 45 s each on 4 vCPUs (AMD EPYC).", "r²SCAN single point, 4 runs (49 atoms, 1 k-point, charged cell): 15 to 20 s each on 4 vCPUs (AMD EPYC), summing to 68 s.", "Together these used 19 vCPU-hours."]}}